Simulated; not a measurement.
{"formula": "Na2US3", "space_group": "C2/m", "property": "electric field gradients and quadrupole couplings", "method": {"name": "r²SCAN", "program": "dft", "known_error": "In our tests on 74 crystals, none a known magnet or with a U, 83 quadrupole couplings lay typically 10% from the measured ones, but small ones can be far off, and in four salts with nearly degenerate d orbitals Fe's Mössbauer splittings were mostly 1.6 to 3 times too large."}, "notes": ["The gradients are for atoms at rest. Vzz is the tensor's principal value of largest size. A coupling is the size of eQVzz/h, for the isotope's tabulated quadrupole moment Q (Stone, IAEA, INDC(NDS)-0833, 2021). A site's number counts its element's sites in the structure's order.", "Spin–orbit coupling is left out, which can move the gradients at and beside U. In our tests it moved some heavy elements' by next to nothing, and Bi's in Bi₂Se₃ by over half.", "The gradients are those of the magnetic state, whose order, uneven filling of the orbitals or slight distortion can give a site a gradient or an asymmetry that the structure's symmetry forbids. Where it makes a site's atoms differ, the largest is given. An NQR line leaves out the hyperfine field of that order, which would split it.", "The remaining notes are on the crystal's structure and ground state.", "A partly filled 5f shell has several states in r²SCAN, and a calculation can end in one that is up to 0.1 eV per atom above the lowest, with another gap and another ranking of the magnetic orders.", "The ground state's moments on uranium are the spins alone, without the orbital moments that spin–orbit coupling brings. The real moments on uranium, and their order, may be quite different, or they may vanish.", "r²SCAN puts the filled 5f levels of uranium too high and the empty ones too low, which can close a gap, and then makes its magnetic order unreliable.", "The ground state's two gaps alone don't show whether spin–orbit coupling has inverted the bands.", "r²SCAN can give a metal moments that are too large, or that the real one lacks, and can choose the wrong order."], "caution": "Some of these results are doubtful; see the notes after them.", "values": {"sites": {"Na1": {"Vzz_1e21_V_per_m2": -0.79, "asymmetry": 0.21, "Vzz_axis": "towards a neighbouring S", "isotope": "23Na", "quadrupole_coupling_size_MHz": 1.98, "highest_NQR_line_MHz": 0.999}, "Na2": {"Vzz_1e21_V_per_m2": 0.33, "asymmetry": 0.11, "Vzz_axis": "at 57° to its shortest bond (to S)", "isotope": "23Na", "quadrupole_coupling_size_MHz": 0.839, "highest_NQR_line_MHz": 0.42}, "Na3": {"Vzz_1e21_V_per_m2": 0.42, "asymmetry": 0.76, "Vzz_axis": "towards a neighbouring S", "isotope": "23Na", "quadrupole_coupling_size_MHz": 1.05, "highest_NQR_line_MHz": 0.573}, "U": {"Vzz_1e21_V_per_m2": null}, "S1": {"Vzz_1e21_V_per_m2": -0.11, "asymmetry": 0.33, "isotope": "33S", "quadrupole_coupling_size_MHz": 0.191, "highest_NQR_line_MHz": 0.097}, "S2": {"Vzz_1e21_V_per_m2": -0.33, "asymmetry": 0.72, "isotope": "33S", "quadrupole_coupling_size_MHz": 0.55, "highest_NQR_line_MHz": 0.298}}}, "structure": {"cell": {"a": 6.991, "b": 12.101, "c": 6.979, "beta": 109.66}, "sites": [["Na", "2a", 0, 0, 0], ["Na", "2d", 0, 0.5, 0.5], ["Na", "4g", 0, 0.3401, 0], ["U", "4h", 0, 0.1673, 0.5], ["S", "4i", 0.2219, 0, 0.7308], ["S", "8j", 0.2449, 0.1779, 0.2708]], "relaxed_in": "r²SCAN", "starting_structure": "a calculated one from the Materials Project"}, "ground_state": {"method": "r²SCAN", "program": "dft", "energy_above_hull_meV_per_atom": 0, "magnetic_order": "ferromagnetic", "kind_of_order_is_decided_in_this_method": false}, "notes_on_the_results": {"notes": ["In 10²¹ V/m², Vzz comes out as +2.44 (asymmetry 0.59) at U. That isn't given as a value, since the f shell may be partly filled, and this calculation can't be relied on for which of its orbitals are filled.", "At S1 and S2, a coarser mesh of k-points may change the gradient by up to a quarter, or by 0.04 × 10²¹ V/m² where it is small.", "The remaining notes are on the crystal's structure and ground state.", "The magnetic order is undecided, since the lowest states are too close to rank with confidence.", "The ground state's bands, in r²SCAN, touch or overlap only slightly, and that functional can close a real gap."]}, "run_times": {"this_property": ["r²SCAN single point with electric field gradients, 2 runs (12 atoms, spin-polarised): 51 s (288 k-points) and 1.8 min (9×9×9 k-mesh) on 16 vCPUs (AMD EPYC)."]}}